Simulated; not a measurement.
{"formula": "ZnInGaO4", "space_group": "R3m", "property": "effective masses", "method": {"name": "r²SCAN without spin–orbit coupling or phonons, as the bare bands' conductivity masses, averaged over each edge's carriers at 300 K", "program": "The DFT code and BoltzTraP2 26.3.1"}, "notes": ["A carrier's mass is the harmonic mean over directions.", "The distance to the next band is the least at one k-point, among the states within 0.1 eV of the edge.", "Spin–orbit coupling on its heavy atoms can change the masses markedly.", "Values are capped at 50 mₑ. A heavier mass is only rough, and the interpolation's noise can make it far too light.", "The remaining notes are on the crystal's structure and ground state.", "The gap of an oxide of Zn, Cd, In or tetravalent Sn in r²SCAN is often half the real one."], "caution": "Some of these results are doubtful; see the notes after them.", "structure": {"cell": {"a": 3.311, "c": 25.763}, "sites": [["Zn", "3a", 0, 0, 0], ["In", "3a", 0, 0, 0.2157], ["Ga", "3a", 0, 0, 0.4316], ["O", "3a", 0, 0, 0.0978], ["O", "3a", 0, 0, 0.3553], ["O", "3a", 0, 0, 0.5074], ["O", "3a", 0, 0, 0.9235]], "relaxed_in": "r²SCAN", "starting_structure": "a calculated one from the Materials Project"}, "values": {"electron_mass_mₑ": 0.23, "electron_masses_by_direction_mₑ": {"in the ab plane": 0.24, "along c": 0.23}, "electron_density_of_states_mass_mₑ": 0.23, "effective_density_of_conduction_states_at_300_K_per_cm3": 2.7e+18, "conduction_bottom_at": "Γ", "distance_to_the_next_conduction_band_eV": 3.01, "hole_mass_mₑ": 2.3, "hole_masses_by_direction_mₑ": {"in the ab plane": 1.6, "along c": "over 50"}, "hole_density_of_states_mass_mₑ": 5.9, "effective_density_of_valence_states_at_300_K_per_cm3": 3.6e+20, "valence_top_at": "Γ", "distance_to_the_next_valence_band_eV": 0.0}, "measured": ["Measured on InGaZnO4 (amorphous): electron mass 0.34 m_e.", "Measured on ZnInGaO4 (R-3m): electron mass 0.2 m_e (Seebeck coefficient against carrier density)."], "ground_state": {"method": "r²SCAN", "program": "dft", "energy_above_hull_meV_per_atom": 22, "magnetic_order": "none"}, "notes_on_the_results": {"notes": ["Holes, whose edge lies at Γ: 1.56 mₑ in the ab plane and 150 along c, with a harmonic mean of 2.33. Their density-of-states mass, with all bands and valleys, is 5.88 mₑ. Two bands meet at the edge.", "The gap of these bands, 1.77 eV, is well under HSE06's with spin–orbit coupling, 3.00, so a light band's mass is probably too light."], "on_the_method": {"known_error": "These bands' gap is far from HSE06's, which our tests don't cover, and a light band's mass can then be off by a factor of two or more."}}, "run_times": {"this_property": ["r²SCAN single point with band energies, 7 runs (7 atoms, 121 k-points): from 7 s (bands at 1 k-point) to 60 s (bands at 320 k-points) on 4 vCPUs, summing to 2.7 min.", "BoltzTraP2, band interpolation and Boltzmann transport (7 atoms, 3 bands, 374 irreducible k-points): 27 s on 4 vCPUs (Intel Xeon).", "Together these used 12 vCPU-minutes."]}}